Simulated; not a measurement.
{"formula": "Mg4Au3Sn", "space_group": "R-3m", "property": "Mössbauer parameters", "of": {"nucleus": "119Sn"}, "method": {"name": "r²SCAN", "program": "dft", "known_error": "In our tests its isomer shifts missed 27 measured ones by 0.12 mm/s on average, and its splittings were typically a quarter off, and too large for tin(II)."}, "notes": ["The parameters are for atoms at rest. Velocities are for the γ ray of 23.87 keV. The splitting has the sign of eQVzz, for the excited level's tabulated quadrupole moment Q of −132 mb (Stone, IAEA, INDC(NDS)-0833, 2021).", "The isomer shift is against CaSnO₃ or SnO₂, from the density at the nucleus by a straight line that is fitted to the measured shifts of 27 sites. How well it ranks similar crystals hasn't been tested.", "Spin–orbit coupling is left out, which can move the gradients at and beside Au and Sn. In our tests it moved some heavy elements' by next to nothing, and Bi's in Bi₂Se₃ by over half."], "structure": {"cell": {"a": 4.714, "c": 23.391}, "sites": [["Mg", "6c", 0, 0, 0.1178], ["Mg", "6c", 0, 0, 0.3697], ["Au", "3a", 0, 0, 0], ["Au", "6c", 0, 0, 0.2494], ["Sn", "3b", 0, 0, 0.5]], "relaxed_in": "r²SCAN", "starting_structure": "a calculated one from the Alexandria database"}, "values": {"sites": {"Sn": {"isomer_shift_mm_per_s": 2.29, "quadrupole_splitting_mm_per_s": -0.21, "Vzz_1e21_V_per_m2": 2.48, "asymmetry": 0, "Vzz_axis": "along c (towards a neighbouring Mg)"}}}, "ground_state": {"method": "r²SCAN", "program": "dft", "energy_above_hull_meV_per_atom": 73, "magnetic_order": "none"}, "notes_on_the_results": {"notes": ["At Sn, a coarser mesh of k-points changes the quadrupole splitting by 0.01 mm/s.", "By Löwdin's projections, Sn's valence shell holds 1.78 s and 3.98 p electrons, of which the p orbital along the axis of Vzz holds 1.31 electrons, and the two across it 1.34 each on average. These counts move charge from anions to cations, so they compare only between sites with like neighbours, and to about 0.03 electron. In our tests an imbalance of under 0.2 electron followed the gradient poorly. In a few test crystals an s electron was worth about +3.6 mm/s of shift, and a p electron −0.4."]}, "run_times": {"this_property": ["r²SCAN single point with electric field gradients, 2 runs (8 atoms): 8 s (1,372 k-points) and 13 s (2,916 k-points) on 16 vCPUs (AMD EPYC).", "r²SCAN single point (8 atoms, 784 k-points): 19 s on 4 vCPUs (AMD EPYC).", "Together these used 6.9 vCPU-minutes."]}}